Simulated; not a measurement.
{"film": "amorphous In–Ga–Zn oxide (In:Ga:Zn = 5:1:6)", "defect": "one added H", "method": "Plane-wave PAW DFT in VASP 6.6.1, with the potentials In_d, Ga_d_GW, Zn, O and H, at 450 eV, in a periodic amorphous cell of about 72 metal atoms, made self-consistent at the one k-point (¼, ¼, ¼). Each run begins with a rough one in PBEsol, which in a charged cell gives a BRMIX warning, as it starts from neutral atoms. Every run is a single point at a structure that r²SCAN relaxed in our DFT code, in a cell that a learned potential had quenched. A defect's structure is a minimum from a search about one site. It needn't be the lowest there, nor its charge the stable one. The cell has one defect for about 100 O, and a uniform background cancels any charge. Its O are matched to the perfect film's by the least movement, which also names any vacant site, and a distance from the defect is from the nearest of that site and its H. r²SCAN and LAK are meta-GGAs, and HSE06 is a screened hybrid. A shift is a core electron's binding energy, as XPS sees it, less its element's mean in the perfect cell. An initial-state shift has no hole, and is that of the depth of r²SCAN's 1s level, for the metals too. A shift with the hole comes from the cost in total energy of taking an electron from one atom's O 1s, In 3d, Ga 2p or Zn 2p shell and out of the cell, while the valence electrons relax, without spin, and the atoms and the other core electrons are held. That cost less the 1s level's depth is set against its mean over eight O, or two atoms of that metal, drawn at random from the perfect cell, and the difference is added to the initial-state shift. A defect's cell is aligned with the perfect one on the levels of the half of the atoms that lie furthest from the defect. The atoms described are any hydroxyl's O, the nearest metal to any H on metal and, where electrons are trapped, the nearby metal or pair of metals whose spheres gain most s electrons in r²SCAN. Beside an H, those must also match the metals that hold the electrons in our DFT code. If that leaves no O or no metal, the most changed one is added, which is that within 4 Å whose 1s level the defect moves most, up or down. In, Ga and Zn count as bonded to O within 2.65, 2.35 and 2.5 Å, and to H within 2.45, 2.2 and 2.25, and H to O within 1.3.", "film's_making": "The film is modelled by 7 cubic, periodic and stoichiometric cells of 162 atoms, with no surface and no hydrogen of their own. A learned potential cooled each from a melt, at 10 K/ps from 1,900 to 700 K, at no pressure. 1 more of this film's cells was dropped for beginning to crystallise. r²SCAN relaxed the cells to zero pressure, though a cube keeps a shear stress of about 1 GPa, and aged them: it put a vacancy (neutral, and +2) or a proton at each O, or a hydride beside each metal atom, relaxed, undid that and relaxed again, and kept any form that was over 0.04 eV lower with no O–O or metal–metal bond. A wider search can still find lower ones. A sputtered or ALD film isn't made so, and its structure may differ.", "known_errors": "An initial-state shift can have the wrong sign beside a defect: in our first 450 or so defects, r²SCAN's hole added 0.4 to 1.0 eV at a hydroxyl, and took 0.3 to 1.0 eV from a metal with trapped electrons, 0.2 ± 0.1 from a hydride's metal and 0.1 ± 0.2 from an O beside a vacancy. Beside a charged defect that was alone, with no free carriers, the shifts would be roughly 0.2 eV higher for each positive charge and lower for each negative one, which can be 100% of them, and that isn't added. The few drawn atoms leave the zero of the shifts with a hole unsure by about 0.04 eV, or 8% of a shift of 0.5 eV. In five defects' cells, a cutoff of 600 eV or four k-points moved r²SCAN's shifts by at most 0.01 eV, or 2% of their mean size. Between gases, such shifts were within about 5% of those of PySCF with all electrons, though each metal had only two or three gases. No larger cell was tried, and no second code has repeated a film.", "lab_check": "Against hydroxyls' measured O 1s shifts in eight crystalline hydroxides and oxyhydroxides, r²SCAN's were 14% (0.16 eV) off on average, mostly too small, which passes our bar of 25%. LAK's and HSE06's were 12% off. In amorphous InGaZnO₄, ZnGa₂O₄ and ZnAl₂O₄, seven separations of O 1s from a metal's line, less the same in that metal's own oxide, were 92% (0.23 eV) off in r²SCAN, which misses that bar, though the sources themselves scatter by 0.1 to 0.3 eV. The shifts of metal–metal bonds in GaSe and InSe had the right sign and were 33% too small, but are too few for a test. No shift at a vacancy or a hydride was checked.", "series": "XPS shifts: added H atoms in amorphous In–Ga–Zn oxide (In:Ga:Zn = 5:1:6)", "cell": {"name": "cell 3, site 73", "atoms_with_no_defect": "In30 Ga6 Zn36 O90", "side_Å": 12.78, "film's_density_g/cm³": 6.14}, "charge": "−1", "hydrogen_is": "a hydroxyl", "atoms_within_4_Å_of_the_defect_or_described_below,_by_their_numbers_in_this_cell,_xyz_in_Å": "H 162: 0.00 0.00 0.00; O 127: -0.57 0.33 0.73; O 120: 0.94 0.64 -1.55; O 102: 0.40 -2.12 -0.77; In 10: 0.09 2.45 0.91; In 3: -0.91 1.20 -2.21; In 5: 0.72 -0.24 2.59; O 130: 2.45 -0.30 1.21; Zn 60: -2.78 -0.21 0.53; Ga 33: -0.77 -2.69 0.55; O 154: 0.50 -2.30 1.88; In 28: 1.49 -1.16 -2.44; In 24: 2.21 -2.17 0.35; O 112: -2.77 0.88 -1.40; O 143: -0.81 3.04 -1.02; O 161: 2.15 2.58 0.26; O 73: -2.38 -2.09 1.28; Zn 45: 2.20 2.09 -1.66; O 87: 0.58 1.87 2.91; O 105: -1.36 -0.74 -3.20; Zn 63: 3.53 1.24 0.55; O 88: -1.89 2.99 1.64; In 1: -3.18 1.49 2.54", "about_this_form": ["Its H is bonded as at charge +1, and metals nearby trap the two further electrons. Except in Ga-rich films with no In, such forms nearly always lie over their site's form at +1 in HSE06, even with the Fermi level at the conduction edge.", "The film doesn't go back once this defect is undone, so its changes include a lasting rearrangement."], "atoms": [{"line": "O 1s of atom 127", "is": "a hydroxyl's O", "neighbours_(and_how_many_O_each_metal_has)": "In at 2.23 Å (6 O), Zn at 2.29 Å (4 O), In at 2.34 Å (6 O); H at 0.981 Å", "from_the_defect_Å": 0.98, "in_the_perfect_film": "Zn at 1.90 Å (4 O), In at 2.10 Å (6 O), In at 2.16 Å (6 O)", "moved_from_there_Å": 0.12, "initial-state_shift_in_r²SCAN_eV": 0.75, "of_which_the_change_from_the_perfect_film_eV": 1.44, "shift_with_the_hole_eV": {"r²SCAN": 1.23, "LAK": 1.38, "HSE06": 1.25}}, {"line": "In 3d of atom 1", "is": "a metal with a share of the trapped electrons", "neighbours": "O at 2.15, 2.17 and 2.18 Å; nearest metal Zn at 2.67 Å", "from_the_defect_Å": 4.34, "in_the_perfect_film": "O at 2.05, 2.09, 2.10, 2.16, 2.26 and 2.42 Å; nearest metal In at 2.95 Å", "moved_from_there_Å": 0.72, "s_electrons_gained_in_r²SCAN": 0.18, "initial-state_shift_in_r²SCAN_eV": 0.44, "of_which_the_change_from_the_perfect_film_eV": 0.77, "shift_with_the_hole_eV": {"r²SCAN": -0.11, "LAK": -0.1, "HSE06": -0.12}}], "other_atoms_within_4_Å": {"columns": "the atom (and its neighbours), its distance from the defect in Å, its initial-state shift in r²SCAN, and the change in that from the perfect film, in eV", "rows": ["O 120 (In2Zn) 1.93 0.00 0.35", "O 102 (In2Ga) 2.29 -0.18 -0.01", "In 10 (6 O) 2.61 -0.05 0.29", "In 3 (5 O) 2.67 0.02 0.02", "In 5 (6 O) 2.70 -0.34 0.28", "O 130 (In2Zn2) 2.75 0.21 0.13", "Zn 60 (4 O) 2.84 0.88 0.94", "Ga 33 (4 O) 2.85 0.15 0.11", "O 154 (In2GaZn) 3.01 0.20 0.07", "In 28 (5 O) 3.08 -0.16 0.10", "In 24 (5 O) 3.11 0.14 0.16", "O 112 (In3Zn) 3.23 0.41 -0.20", "O 143 (In3Ga, was In2Ga) 3.30 0.46 0.27", "O 161 (InZn3) 3.37 -0.07 -0.02", "O 73 (GaZn3) 3.42 0.12 0.14", "Zn 45 (4 O, was 5 O) 3.46 0.01 -0.07", "O 87 (In2Zn, was In2Zn2) 3.51 -0.52 0.03", "O 105 (In3Zn) 3.56 -0.01 0.03", "Zn 63 (4 O) 3.79 0.23 -0.02", "O 88 (In4) 3.90 0.13 0.06"]}, "initial-state_shifts_in_r²SCAN_of_the_cell's_89_O_other_than_a_hydroxyl's": {"mean_change_from_the_perfect_film_of_the_11_within_4_Å_eV": 0.08, "greatest_eV": {"here": 1.03, "at_the_same_sites_in_the_perfect_film": 0.88}, "number_over_+0.8_eV": {"here": 2, "at_the_same_sites_in_the_perfect_film": 2}}, "rough_addition_to_the_shifts_beside_the_defect_if_it_were_alone,_with_no_background_or_free_carriers,_as_a_point_charge_in_the_film's_calculated_static_permittivity_eV": -0.2, "mean_seconds_for_one_hole_on_16_vCPUs,_with_the_last_two_starting_from_r²SCAN's_orbitals": {"the start in PBEsol": 228, "r²SCAN": 362, "LAK": 492, "HSE06": 2797}, "run_times": ["r²SCAN ground state, with core levels and field gradients, in VASP, 2 runs (162 to 163 atoms): 588 to 598 s each on 16 vCPUs (AMD EPYC).", "single points with a core hole in r²SCAN, then LAK, then HSE06, in VASP, 2 runs (163 atoms): 3,665 to 4,096 s each on 16 vCPUs (AMD EPYC, Intel Xeon).", "LAK ground state, with core levels and field gradients, in VASP (163 atoms): 796 s on 16 vCPUs (AMD EPYC).", "HSE06 ground state, with core levels and field gradients, in VASP (163 atoms): 3,760 s on 16 vCPUs (Intel Xeon)."]}